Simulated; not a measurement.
{"series": "Permittivity and gap: perovskite BaTiO₃ with 4 M for Ba and 4 Hf for Ti in 8 formula units, with its cations in a quasi-random order, stress-free", "what_changes": "M", "about": "These values are gathered from the members' own records, and the series may have further members that aren't given here. A pair of members is compared in the methods that have both. The methods disagree on it if two put it in opposite orders, each by more than any stated margin, and it's otherwise too close to tell if one is within that margin. Signs are counted likewise. A percentage is null where the mean size is within the margin. Agreement between methods doesn't show that they're right.", "quantities": [{"quantity": "1000 over the mean static permittivity", "methods_and_checks": ["DFT in VASP at 0 K, in small ordered cells, from structures that the learned potential PET-MAD proposed. Each functional has its own relaxations. A ferroelectric cell's permittivity is that of one frozen domain. So a dopant or strain that makes it more polar can lower it here, and yet raise it at room temperature, by bringing the Curie point nearer. No such permittivity has a check against measurements. Of the checks against measurements that bear on such cells, r²SCAN+rVV10 passed 2 and missed 3, as the members' records say. It missed the check of changes with doping and alloying. A doped cell is one arrangement in one shape of cell, either of which can decide the sign of a change."], "members": [{"member": "Ca", "note": "As the cell repeats, its added Ca and Hf atoms form an endless network of sites under 4 Å apart. Its own record lists a doubt."}, {"member": "Sr", "note": "As the cell repeats, its added Sr and Hf atoms form an endless network of sites under 4 Å apart. By formal charges, its ions' shifts give a polarisation in µC/cm² of 8.6 in r²SCAN+rVV10, 8.8 in PBEsol and 7.5 in the LDA. Its own record lists a doubt.", "r²SCAN+rVV10": 19.1, "PBEsol": 16.1, "LDA": 17.6}]}, {"quantity": "the permittivity between fields of ±1 MV/cm along the most polarisable axis", "methods_and_checks": ["DFT in VASP at 0 K, in small ordered cells, from structures that the learned potential PET-MAD proposed. Each functional has its own relaxations. Of the checks against measurements that bear on such cells, r²SCAN+rVV10 passed none and missed 1, as the members' records say. A doped cell is one arrangement in one shape of cell, either of which can decide the sign of a change."], "members": [{"member": "Ca", "note": "As the cell repeats, its added Ca and Hf atoms form an endless network of sites under 4 Å apart. The field switches it in r²SCAN+rVV10 and PBEsol. Its own record lists a doubt."}, {"member": "Sr", "note": "As the cell repeats, its added Sr and Hf atoms form an endless network of sites under 4 Å apart. Its own record lists a doubt.", "r²SCAN+rVV10": 55.3, "PBEsol": 66.2, "LDA": 60.7}]}, {"quantity": "the gap, in eV", "methods_and_checks": ["DFT in VASP at 0 K, in small ordered cells, from structures that the learned potential PET-MAD proposed. Each functional has its own relaxations, but for the hybrids and any G₀W₀, which are on the r²SCAN+rVV10 structures. Of the checks against measurements that bear on such cells, HSE06 passed 1 and missed none, as the members' records say. A doped cell is one arrangement in one shape of cell, either of which can decide the sign of a change."], "members": [{"member": "Ca", "note": "As the cell repeats, its added Ca and Hf atoms form an endless network of sites under 4 Å apart. Its own record lists a doubt.", "r²SCAN+rVV10": 2.98, "PBEsol": 2.6, "LDA": 2.54, "HSE06": 4.14, "dielectric-dependent hybrid": 4.38}, {"member": "Sr", "note": "As the cell repeats, its added Sr and Hf atoms form an endless network of sites under 4 Å apart. Its own record lists a doubt.", "r²SCAN+rVV10": 3.04, "PBEsol": 2.67, "LDA": 2.6, "HSE06": 4.19, "dielectric-dependent hybrid": 4.41}], "agreement": {"margin": 0.02, "all methods": {"on_each_member's_sign": {"agree": 2, "disagree": 0}, "on_each_pair's_order": {"agree": 1, "disagree": 0}}, "PBEsol against r²SCAN+rVV10": {"on_each_member's_sign": {"agree": 2, "disagree": 0}, "on_each_pair's_order": {"agree": 1, "disagree": 0}, "mean_difference": -0.375, "mean_absolute_difference_as_percent_of_the_mean_size": 12.5, "mean_absolute_difference_in_changes_between_members_as_percent_of_their_mean_size": 16.7}, "LDA against r²SCAN+rVV10": {"on_each_member's_sign": {"agree": 2, "disagree": 0}, "on_each_pair's_order": {"agree": 1, "disagree": 0}, "mean_difference": -0.44, "mean_absolute_difference_as_percent_of_the_mean_size": 14.6, "mean_absolute_difference_in_changes_between_members_as_percent_of_their_mean_size": 0.0}, "HSE06 against r²SCAN+rVV10": {"on_each_member's_sign": {"agree": 2, "disagree": 0}, "on_each_pair's_order": {"agree": 1, "disagree": 0}, "mean_difference": 1.16, "mean_absolute_difference_as_percent_of_the_mean_size": 38.4, "mean_absolute_difference_in_changes_between_members_as_percent_of_their_mean_size": 16.7}, "dielectric-dependent hybrid against r²SCAN+rVV10": {"on_each_member's_sign": {"agree": 2, "disagree": 0}, "on_each_pair's_order": {"agree": 1, "disagree": 0}, "mean_difference": 1.39, "mean_absolute_difference_as_percent_of_the_mean_size": 46.0, "mean_absolute_difference_in_changes_between_members_as_percent_of_their_mean_size": 50.0}}}]}